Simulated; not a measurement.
{"formula": "RbOH·H2O", "space_group": "Cmc2_1", "property": "large polarons", "method": {"name": "r²SCAN, by Fröhlich's model and Feynman's solution of it, from the band masses, the Born charges and the vibrations at Γ", "program": "dft", "known_error": "In our tests on six simple semiconductors and halides, the electrons' coupling lay within 20% of the value that follows from measurements in five (listed by Devreese, arXiv:cond-mat/0004497) and was half of it in CuCl (whose measured phonon we took from memory), and holes, edges of d or f bands and compounds of Pb, Bi or Po weren't tested."}, "notes": ["Masses are in electron masses, at the polar phonons' energy from each band edge, and α is the Fröhlich coupling. The model leaves out short-range forces, which can trap a carrier whatever its α.", "Here k is in the reciprocal vectors of the cell that is given.", "The remaining notes are on the crystal's structure and ground state.", "The gap in r²SCAN is typically 20 to 30% too narrow, by our tests."], "structure": {"cell": {"a": 4.225, "b": 10.909, "c": 5.973}, "sites": [["Rb", "4a", 0, 0.1526, 0], ["O", "4a", 0, 0.1592, 0.4905], ["O", "4a", 0, 0.4666, 0.1015], ["H", "4a", 0, 0.4892, 0.2582], ["H", "8b", 0.1914, 0.1088, 0.5355]], "relaxed_in": "r²SCAN", "starting_structure": "a calculated one from the Materials Project"}, "values": {"electron_frohlich_coupling": 3.59, "electron_polaron_binding_meV": 168, "electron_polaron_mass_m_e": 1.0, "hole_frohlich_coupling": null, "hole_polaron_binding_meV": null, "hole_polaron_mass_m_e": null, "mean_longitudinal_polar_phonon_meV": 44}, "ground_state": {"method": "r²SCAN", "program": "dft", "energy_above_hull_meV_per_atom": 0, "magnetic_order": "none"}, "notes_on_the_results": {"notes": ["ε∞ is 2.31 and ε₀ is 6.41, and 1/ε∞ − 1/ε₀, as a mean over directions, is 0.275. The longitudinal polar modes that screen most lie between 18 and 335 meV. One mean stands for them only roughly.", "Electrons, at Γ: the conductivity mass is 0.45, and α uses ⟨√m⟩² = 0.45. Summed over the polar modes, α is 3.59, and with a mean phonon of 44 meV the length √(ħ/2mω) is 13.8 Å. The polaron is bound by 168 meV, and its mass is 1.0.", "Holes, at a point near k = (0.31, 1, 0.04): the conductivity mass is 8.4, and α uses ⟨√m⟩² = 10, over 2 bands. Summed over the polar modes, α is 17.06, and with a mean phonon of 44 meV the length √(ħ/2mω) is 2.9 Å. The polaron is bound by 1480 meV, and its mass is 17000. The bands' mixing, which is left out, would make the polaron heavier. By direction and band, the masses run from about 3.5 to 21 or more, so one mass stands for them only roughly. The polaron's binding and mass are unsure, since so strongly coupled a carrier may well trap itself and hop, which a large polaron's model doesn't describe. None of these numbers for the holes counts as a value, since in r²SCAN another valley at the zone-boundary point k = (0.5, 0.5, 0), or a flat stretch of the band, lies within 0.05 eV of their edge, and the model leaves that out."]}, "run_times": {"this_property": ["r²SCAN DFPT Γ-point phonons, permittivity and Born charges with their ground state (12 atoms, 80 k-points, further k-points of its own for the field's response): 17 s on 16 vCPUs (AMD EPYC).", "r²SCAN single point with band energies, 5 runs (12 atoms, 80 k-points): from 5 s (bands at 1 k-point) to 11 s (bands at 56 k-points) on 4 vCPUs (AMD EPYC), summing to 32 s.", "r²SCAN single point with band energies (12 atoms, 80 k-points, bands at 197 k-points): 9 s on 16 vCPUs (AMD EPYC).", "Together these used 9.1 vCPU-minutes."]}}